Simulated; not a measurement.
{"formula": "Tl2VI4Cl2", "space_group": "C2/m", "property": "relaxed structure and formation energy", "method": {"name": "r²SCAN+U+rVV10 (U = 1 eV on V)", "program": "our DFT code", "known_error": "On oxides and halides with a U in our tests, it missed measured formation enthalpies by 0.03 eV per atom and volumes by 2% on average. Its competing phases and elements may have used any of our builds. Put on one zero, their energies agreed within 0.13 meV per atom in nine of ten, but about one magnetic run in fifty ended in another state."}, "notes": ["A learned potential took the relaxation's first steps, and DFT finished it. No distortion of lower symmetry was looked for, except any that an order of spins or orbitals brings, so the crystal may be unstable against one.", "The values with spin–orbit coupling rest on a further run, with no atom moved and the spins started along c. All the others leave it out. In our tests on six compounds, our DFT code and VASP differed by 0.01 eV per atom on average in the coupling's effect on the formation energy.", "The hull is built from a list of measured and predicted phases of these elements, in the same method. Most of those were relaxed by a learned potential and then loosely by DFT, which in a few left the potential's cell as it was.", "The energies of the metals with a U, and of O₂, F₂ and Cl₂, each have a shift that is fitted to measured formation enthalpies.", "The formation energy is relative to hcp Tl, V's fitted energy, solid I₂ and Cl₂'s fitted energy.", "Our list of phases has no other structure of this formula, so none was compared.", "In our tests on five chlorides and bromides, the gap in r²SCAN with a U was up to 1.5 eV too narrow.", "r²SCAN+U+rVV10 can choose the wrong magnetic order, or give one to a crystal that really has none.", "A U can give moments to a compound with one d electron that really has none, as it does the metal SrVO₃, and VO₂, whose ions really pair."], "caution": "Some of these results are doubtful; see the notes after them.", "values": {"formation_energy_eV_per_atom": -0.771, "energy_above_hull_meV_per_atom": 102, "band_gap_eV": 0.54, "gap_is_direct": false, "least_direct_gap_eV": 0.56, "density_g_per_cm3": 5.87, "volume_Å3_per_atom": 32.62, "magnetic_order": "ferromagnetic", "kind_of_order_is_decided_in_this_method": false, "net_moment_μB_per_formula_unit": 1.0, "formation_energy_with_spin_orbit_eV_per_atom": -0.729, "band_gap_with_spin_orbit_eV": 0.48, "dimensions_of_bonding": 3, "is_polar": false, "nearest_neighbours_Å": {"V–Cl": 2.21, "V–I": 2.78, "Tl–I": 3.49}, "neighbours": {"Tl": "8 I at 3.49 to 3.83 Å [TlI₈ cube]", "V": "2 Cl at 2.21 Å (180° apart) and 4 I at 2.78 Å [VCl₂I₄ octahedron]", "I": "1 V at 2.78 Å and 4 Tl at 3.49 to 3.83 Å", "Cl": "1 V at 2.21 Å"}, "shortest_distances_of_other_pairs_Å": {"Tl–Cl": 3.85}, "lowest_mixture_of_other_formulas": [{"formula": "TlI3", "space_group": "Pnma", "share_of_atoms": 0.444, "formation_energy_eV_per_atom": -0.383, "structure_is_from": "the Materials Project"}, {"formula": "VCl2", "space_group": "P-3m1", "share_of_atoms": 0.333, "formation_energy_eV_per_atom": -1.623, "structure_is_from": "the Materials Project"}, {"formula": "TlI", "space_group": "Cmcm", "share_of_atoms": 0.222, "formation_energy_eV_per_atom": -0.724, "structure_is_from": "the Materials Project"}], "energy_above_that_mixture_meV_per_atom": 102}, "structure": {"cell": {"a": 12.131, "b": 7.983, "c": 6.081, "beta": 94.54}, "sites": [["Tl", "4i", 0.3608, 0, 0.2226], ["V", "2a", 0, 0, 0], ["I", "8j", 0.1172, 0.2479, 0.2398], ["Cl", "4i", 0.1264, 0, 0.7583]], "relaxed_in": "r²SCAN+U+rVV10 (U = 1 eV on V)", "before_relaxation": {"source": "a calculated one from the Alexandria database", "space_group": "C2/m", "cell": {"a": 12.421, "b": 8.119, "c": 6.405, "beta": 93.47}, "sites": [["Tl", "4i", 0.3582, 0, 0.2045], ["V", "2a", 0, 0, 0], ["I", "8j", 0.1148, 0.2439, 0.2256], ["Cl", "4i", 0.1234, 0, 0.7632]]}}, "notes_on_the_results": {"notes": ["Another state ties with parallel spins, which are shown by convention.", "Through its 8 I, Tl shares faces with 2 Tl, edges with 6 Tl and 3 V, and corners with 4 Tl and 2 V. Through its 4 I and 2 Cl, V shares edges with 6 Tl, and corners with 4 Tl.", "The crystal's strongest bonds, judged by their lengths, formed layers before its relaxation, and now form a three-dimensional network. A bond that joins them, Tl–I, has shortened from 4.20 to 3.83 Å.", "The magnetic order is undecided, since the lowest states are too close to rank with confidence.", "Occupations of the d shells' natural orbitals, out of 1 for each spin, with U = 1 eV on V: V, majority 0.99, 0.46, 0.41, 0.27, 0.26 and minority 0.36, 0.35, 0.16 × 2, 0.07.", "The electrons with a U may settle in several states, and this is the lowest that a search found in this cell.", "The band gap runs from the top of the valence bands at the zone-boundary point k = (0, 0, 0.5) in the minority spin to the bottom of the conduction bands at a point near k = (0.08, 0, 0.39) in the other. At their nearest, the two edges' k-points lie 0.12 Å⁻¹ apart. The least direct gap within one spin lies at a point near k = (0.17, 0, 0.37). Here k is in the reciprocal axes of the conventional cell.", "Spin–orbit coupling changes the gap by at most a third, and on average narrows the direct gaps by under a third of the least one, so the bands are taken not to be inverted by it."]}, "run_times": {"relaxation_and_ground_state": ["The learned potential PET-OMat, first guess at the structure, which DFT may not use (9 atoms): 10 s on 4 vCPUs (Intel Xeon).", "Our DFT code, r²SCAN+U+rVV10 single point, 10 runs (9 atoms): from 10 s (24 k-points, spin-polarised, light settings) to 31 s (30 k-points, spin-polarised) on 4 vCPUs, summing to 3.1 min.", "Our DFT code, r²SCAN+U+rVV10 single point, 7 runs (spin-polarised): from 6 s (18 atoms, 25 k-points, light settings) to 28 s (36 atoms, 16 k-points, light settings) on 16 vCPUs, summing to 89 s.", "Our DFT code, r²SCAN+U+rVV10 search for the lowest filling of the orbitals, 2 runs (9 atoms, spin-polarised, light settings): 27 s (8 k-points) and 88 s (9 k-points) on 4 vCPUs (Intel Xeon).", "Our DFT code, r²SCAN+U+rVV10 relaxation, 4 runs (spin-polarised): from 22 s (9 atoms, 60 k-points, 9 steps) to 2.3 min (18 atoms, 96 k-points, 2 steps) on 16 vCPUs, summing to 4.2 min.", "Our DFT code, r²SCAN+U+rVV10 single point with band energies, 4 runs (9 atoms, spin-polarised): from 9 s (48 k-points, bands at 19 k-points) to 32 s (192 k-points, bands at 54 k-points) on 16 vCPUs (Intel Xeon), summing to 90 s.", "Our DFT code, r²SCAN+U+rVV10+SOC single point with band energies, 2 runs (9 atoms, 48 k-points): 22 s (with a search for the band edges over many further k-points) and 33 s (bands at 19 k-points) on 16 vCPUs (Intel Xeon).", "Together these used 2.5 vCPU-hours."]}}